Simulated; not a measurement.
{"material": "P6₃/mmc C(0001) on P4/mmm SrNb₄O₆(001)", "family": "joints between two conductors", "design": {"substrate": "SrNb4O6", "film": "C P6_3/mmc", "fit": 1}, "method": "One abrupt interface between two stoichiometric slabs in vacuum, at 0 K, with the film strained to the substrate. Indices are on the axes of each space group's standard setting. Each crystal was relaxed beforehand in r²SCAN+rVV10 in VASP. The learned potential PET-MAD ranked its faces and endings, and with D3 chose the arrangement, and but for magnetic metals and some other magnets set the film's thinning and inner displacements and each slab's far face, which DFT holds as they are. r²SCAN+rVV10 in our DFT code (PAW, 480 eV, dipole correction) relaxed up to 6 Å on each side of the interface, and the same atoms of each slab alone, for up to three pairs of endings. The values are those of the pair with the highest work of separation less the cost of its two cuts, which is the potential's less what the bare slabs gain in DFT.", "check_against_measurements": {"summary": "The works were compared with published values for 30 pairs. The 6 pairs of solid elements, whose values rest on estimated surface energies, were 0.27 J/m² off (root mean square), but the 24 of a metal on a carbide, nitride or boride, mostly measured as liquid drops and then raised by 28% (the median by which the solid metals' calculated surface energies exceed their liquids' measured surface tensions), were 1.3 J/m² too high on average, and their differences hardly beat predicting none (1.15 against 1.26 J/m²). The work functions of 41 faces, nearly all of elements, were 0.31 eV off, and 0.11 eV too low on average. Works between other compounds, and the distance, are unchecked. About a fifth of the library was added after this comparison: most of its magnets, ordered alloys and semimetals, every crystal of over 24 atoms, and those with Pr, Nd or a noble gas.", "properties": {"work of separation": {"bar": "missed, with an error in a change of 1.18 J/m², against a bar of 0.45 and 1.44 for predicting no change", "least_change_taken_as_resolved": "1.45 J/m²"}, "contact potential": {"bar": "missed, with an error in a change of 0.41 eV, against a bar of 0.30 and 0.82 for predicting no change", "least_change_taken_as_resolved": "0.45 eV"}}}, "warnings": ["Nothing tests how far the two crystals would react in time, or whether this interface could be grown. Other faces, endings or oxygen contents can give very different values."], "caution": "Some of these results are doubtful; see the notes after them.", "substrate": {"formula": "SrNb4O6", "space_group": "P4/mmm", "lattice_lengths_A": [4.162, 4.162, 16.19], "face": "(001)", "cells_in_the_ending": 1, "outer_planes_before_relaxing": "SrO, NbO₂ at 2.0 Å", "on_the_relaxed_bare_face": "each element's outermost atom lies at a depth of 0.0 Å for O, 0.3 Å for Sr and 1.9 Å for Nb", "bare_work_function_eV": 1.35}, "film": {"formula": "C", "space_group": "P6_3/mmc", "lattice_lengths_A": [2.456, 2.456, 6.64], "face": "(0001)", "cells_in_the_ending": 1, "outer_planes_before_relaxing": "C₂, C₂ at 3.3 Å", "note": "The lattice lengths are the unstrained crystal's, and the bare levels the strained film's.", "bare_work_function_eV": 4.26}, "fit": "10 cells of C(0001) on 3 of SrNb₄O₆(001), with [1-100] along [100], in 52.0 Å² and 146 atoms; the film is strained by +1.7% and −2.2% in the plane and +0.2% along its normal", "values": {"work_of_separation_J_per_m2": 0.81, "shortest_distance_across_A": 2.97, "contact_potential_eV": 2.91}, "standard_errors": {"contact_potential_eV": 0.18}, "definitions": {"work_of_separation_J_per_m2": "The energy to part the interface into two relaxed slabs, with the film still strained.", "shortest_distance_across_A": "The shortest distance between an atom of the substrate and one of the film.", "contact_potential_eV": "The film's work function less the substrate's, on the bare faces that join.", "standard_errors": "Rough allowances for tied endings, a field in a slab, charge in r²SCAN's bands or a semimetal's gap on the k-mesh. They aren't statistical, and leave out the method's own error."}, "search": ["the learned potential PET-MAD, with D3's dispersion, relaxed 32 placings of 2 pairs of endings, and has a work of separation of 0.79 J/m² for this one", "SrNb₄O₆ ends, before relaxing and in one cell of its face, in SrO, NbO₂ at 2.0 Å", "C ends, before relaxing and in one cell of its face, in C₂, C₂ at 3.3 Å"], "other_endings": ["in the same DFT with SrNb₄O₆ ending in NbO₂, Nb₂O at 2.2 Å, which ranks 0.20 J/m² behind: contact potential +1.28 eV and work of separation 0.61 J/m², with a bare work function of 2.98 eV for SrNb₄O₆ and C–Nb nearest across (its joined cell's furthest atom, of C, moved 1.09 Å)"], "bonding": "shortest distance across 2.97 Å (C–O, the film's atom first); contacts within 1.17 times their covalent radii and 0.7 Å of both atoms' shortest: C–Sr 15.4 per nm² at 3.01–3.16 Å", "structure": {"cell_A": [[4.162, 0.0, 0.0], [0.0, 12.486, 0.0], [0.0, 0.0, 40.96]], "symbols": "O O Nb Nb Nb O Nb O O O Nb Nb Nb O O Sr O Nb O O O Sr O O Nb Nb Nb O Nb O O O Nb Nb Nb O O Sr O Nb O O O Sr O O Nb Nb Nb O Nb O O O Nb Nb Nb O O Sr O Nb O O O Sr C C C C C C C C C C C C C C C C C C C C C C C C C C C C C C C C C C C C C C C C C C C C C C C C C C C C C C C C C C C C C C C C C C C C C C C C C C C C C C C C", "substrate_atoms": 66, "positions_from_the_learned_potential_A": [[4.16, 2.08, 6.77], [2.08, 0.0, 6.76], [2.08, 2.09, 6.89], [4.16, 2.08, 8.8], [2.08, 12.48, 8.8], [0.0, 0.0, 8.97], [2.08, 2.08, 11.0], [0.0, 2.08, 11.0], [2.08, 0.0, 11.0], [0.0, 0.0, 13.04], [0.0, 2.08, 13.13], [2.08, 0.0, 13.13], [2.08, 2.08, 15.07], [0.0, 2.08, 15.25], [2.08, 0.0, 15.25], [4.16, 0.12, 17.06], [2.07, 1.99, 17.19], [2.08, 2.21, 19.14], [4.16, 2.2, 19.13], [2.09, 0.02, 19.11], [2.08, 1.88, 21.0], [4.15, 0.33, 21.02], [4.16, 6.24, 6.77], [2.08, 4.16, 6.76], [2.08, 6.25, 6.89], [4.16, 6.24, 8.8], [2.08, 4.15, 8.8], [0.0, 4.16, 8.97], [2.08, 6.24, 11.0], [0.0, 6.24, 11.0], [2.08, 4.16, 11.0], [0.0, 4.16, 13.04], [0.0, 6.24, 13.13], [2.08, 4.16, 13.13], [2.08, 6.24, 15.07], [0.0, 6.24, 15.25], [2.08, 4.16, 15.25], [0.0, 4.27, 17.03], [2.06, 6.11, 17.17], [2.08, 6.38, 19.1], [4.15, 6.36, 19.1], [2.08, 4.19, 19.12], [2.06, 6.1, 20.98], [4.14, 4.49, 20.94], [4.16, 10.41, 6.77], [2.08, 8.33, 6.76], [2.08, 10.41, 6.89], [4.16, 10.41, 8.8], [2.08, 8.32, 8.8], [0.0, 8.32, 8.97], [2.08, 10.41, 11.0], [0.0, 10.41, 11.0], [2.08, 8.32, 11.0], [0.0, 8.32, 13.04], [0.0, 10.41, 13.13], [2.08, 8.32, 13.13], [2.08, 10.41, 15.07], [0.0, 10.41, 15.25], [2.08, 8.32, 15.25], [0.01, 8.46, 17.05], [2.09, 10.34, 17.18], [2.09, 10.53, 19.12], [0.01, 10.51, 19.11], [2.07, 8.35, 19.02], [2.11, 10.14, 20.97], [0.02, 8.59, 20.95], [2.79, 5.18, 34.2], [0.02, 5.18, 34.2], [2.76, 5.19, 30.68], [3.44, 6.43, 30.68], [2.78, 5.21, 27.2], [0.02, 5.21, 27.2], [2.75, 5.21, 23.87], [3.43, 6.46, 23.86], [2.79, 7.67, 34.2], [0.02, 7.67, 34.2], [2.76, 7.68, 30.68], [3.44, 8.93, 30.68], [2.78, 7.71, 27.2], [0.02, 7.71, 27.2], [2.75, 7.7, 23.86], [3.43, 8.96, 23.88], [0.71, 6.42, 34.2], [2.1, 6.42, 34.2], [0.68, 6.43, 30.68], [1.36, 7.68, 30.68], [0.7, 6.46, 27.2], [2.1, 6.46, 27.2], [0.67, 6.46, 23.86], [1.35, 7.7, 23.86], [2.79, 10.17, 34.2], [0.02, 10.17, 34.2], [2.76, 10.18, 30.68], [3.44, 11.43, 30.68], [2.78, 10.21, 27.2], [0.02, 10.21, 27.2], [2.74, 10.21, 23.89], [3.43, 11.45, 23.86], [0.71, 8.92, 34.2], [2.1, 8.92, 34.2], [0.68, 8.93, 30.68], [1.36, 10.18, 30.68], [0.7, 8.96, 27.2], [2.1, 8.96, 27.2], [0.67, 8.96, 23.88], [1.35, 10.21, 23.89], [2.79, 0.18, 34.2], [0.02, 0.18, 34.2], [2.76, 0.19, 30.68], [3.44, 1.44, 30.68], [2.78, 0.22, 27.19], [0.02, 0.22, 27.2], [2.75, 0.21, 23.84], [3.43, 1.46, 23.86], [0.71, 11.42, 34.2], [2.1, 11.42, 34.2], [0.68, 11.43, 30.68], [1.36, 0.19, 30.68], [0.7, 11.45, 27.19], [2.1, 11.45, 27.19], [0.67, 11.45, 23.86], [1.35, 0.21, 23.84], [2.79, 2.68, 34.2], [0.02, 2.68, 34.2], [2.76, 2.69, 30.68], [3.44, 3.94, 30.68], [2.78, 2.71, 27.2], [0.02, 2.71, 27.2], [2.74, 2.71, 23.87], [3.43, 3.96, 23.86], [0.71, 1.43, 34.2], [2.1, 1.43, 34.2], [0.68, 1.44, 30.68], [1.36, 2.69, 30.68], [0.7, 1.47, 27.2], [2.1, 1.47, 27.19], [0.67, 1.46, 23.86], [1.35, 2.71, 23.87], [0.71, 3.93, 34.2], [2.1, 3.93, 34.2], [0.68, 3.94, 30.68], [1.36, 5.19, 30.68], [0.7, 3.96, 27.2], [2.1, 3.96, 27.2], [0.67, 3.96, 23.86], [1.35, 5.21, 23.87]], "relaxed_positions_A": [[4.16, 2.08, 6.77], [2.08, 0.0, 6.76], [2.08, 2.09, 6.89], [4.16, 2.08, 8.8], [2.08, 12.48, 8.8], [0.0, 0.0, 8.97], [2.08, 2.08, 11.0], [0.0, 2.08, 11.0], [2.08, 0.0, 11.0], [0.0, 0.0, 13.04], [0.0, 2.08, 13.13], [2.08, 0.0, 13.13], [2.08, 2.08, 15.07], [0.0, 2.08, 15.25], [2.08, 0.0, 15.25], [4.16, 0.08, 17.03], [2.08, 2.02, 17.19], [2.08, 2.22, 19.14], [4.16, 2.2, 19.13], [2.08, 0.02, 19.12], [2.08, 1.9, 21.0], [4.16, 0.34, 21.01], [4.16, 6.24, 6.77], [2.08, 4.16, 6.76], [2.08, 6.25, 6.89], [4.16, 6.24, 8.8], [2.08, 4.15, 8.8], [0.0, 4.16, 8.97], [2.08, 6.24, 11.0], [0.0, 6.24, 11.0], [2.08, 4.16, 11.0], [0.0, 4.16, 13.04], [0.0, 6.24, 13.13], [2.08, 4.16, 13.13], [2.08, 6.24, 15.07], [0.0, 6.24, 15.25], [2.08, 4.16, 15.25], [0.0, 4.24, 17.01], [2.08, 6.14, 17.16], [2.08, 6.39, 19.09], [4.16, 6.37, 19.1], [2.08, 4.2, 19.12], [2.08, 6.13, 20.97], [4.16, 4.52, 20.96], [4.16, 10.41, 6.77], [2.08, 8.33, 6.76], [2.08, 10.41, 6.89], [4.16, 10.41, 8.8], [2.08, 8.32, 8.8], [0.0, 8.32, 8.97], [2.08, 10.41, 11.0], [0.0, 10.41, 11.0], [2.08, 8.32, 11.0], [0.0, 8.32, 13.04], [0.0, 10.41, 13.13], [2.08, 8.32, 13.13], [2.08, 10.41, 15.07], [0.0, 10.41, 15.25], [2.08, 8.32, 15.25], [-0.0, 8.43, 17.02], [2.08, 10.38, 17.18], [2.08, 10.54, 19.13], [-0.0, 10.51, 19.12], [2.08, 8.35, 19.0], [2.08, 10.12, 20.97], [-0.0, 8.58, 20.95], [2.6, 5.19, 34.05], [-0.17, 5.19, 34.05], [2.57, 5.2, 30.53], [3.25, 6.45, 30.53], [2.8, 5.2, 27.18], [0.03, 5.2, 27.18], [2.75, 5.21, 23.85], [3.43, 6.45, 23.83], [2.6, 7.69, 34.05], [-0.17, 7.69, 34.05], [2.57, 7.7, 30.53], [3.25, 8.95, 30.53], [2.8, 7.7, 27.18], [0.03, 7.7, 27.18], [2.75, 7.7, 23.82], [3.43, 8.95, 23.85], [0.52, 6.44, 34.05], [1.91, 6.44, 34.05], [0.49, 6.45, 30.53], [1.17, 7.7, 30.53], [0.72, 6.45, 27.18], [2.11, 6.45, 27.18], [0.67, 6.45, 23.83], [1.35, 7.7, 23.82], [2.6, 10.19, 34.05], [-0.17, 10.19, 34.05], [2.57, 10.2, 30.53], [3.25, 11.45, 30.53], [2.8, 10.2, 27.18], [0.03, 10.2, 27.18], [2.75, 10.2, 23.86], [3.43, 11.44, 23.84], [0.52, 8.94, 34.05], [1.91, 8.94, 34.05], [0.49, 8.95, 30.53], [1.17, 10.2, 30.53], [0.72, 8.95, 27.18], [2.11, 8.95, 27.18], [0.67, 8.95, 23.85], [1.35, 10.2, 23.86], [2.6, 0.2, 34.05], [-0.17, 0.2, 34.05], [2.57, 0.21, 30.53], [3.25, 1.46, 30.53], [2.8, 0.21, 27.18], [0.03, 0.21, 27.18], [2.75, 0.21, 23.83], [3.43, 1.46, 23.85], [0.52, 11.44, 34.05], [1.91, 11.44, 34.05], [0.49, 11.45, 30.53], [1.17, 0.21, 30.53], [0.72, 11.45, 27.18], [2.12, 11.45, 27.18], [0.67, 11.44, 23.84], [1.35, 0.21, 23.82], [2.6, 2.7, 34.05], [-0.17, 2.7, 34.05], [2.57, 2.71, 30.53], [3.25, 3.96, 30.53], [2.8, 2.71, 27.18], [0.03, 2.71, 27.18], [2.74, 2.71, 23.86], [3.43, 3.95, 23.85], [0.52, 1.45, 34.05], [1.91, 1.45, 34.05], [0.49, 1.46, 30.53], [1.17, 2.71, 30.53], [0.72, 1.46, 27.18], [2.11, 1.46, 27.18], [0.67, 1.46, 23.84], [1.35, 2.71, 23.86], [0.52, 3.95, 34.05], [1.91, 3.94, 34.05], [0.49, 3.96, 30.53], [1.17, 5.2, 30.53], [0.72, 3.96, 27.18], [2.11, 3.95, 27.18], [0.67, 3.96, 23.85], [1.35, 5.21, 23.84]], "largest_force_eV_per_A": 0.182}, "notes_on_the_results": {"warnings": ["C has few states at its Fermi level, which its faces, strain or doping can therefore move, and it's calculated without spin–orbit coupling. On this k-mesh its slab shows a gap of 0.37 eV, within which that level is unsure, and the standard errors allow half of it."]}, "run_times": ["structure search with the learned potential PET-MAD and D3 (146 atoms): 570 s on 16 vCPUs (AMD EPYC).", "r²SCAN+rVV10 relaxation of a slab in our DFT code, 5 runs (66 to 146 atoms): 69 to 1,060 s each on 16 vCPUs (AMD EPYC, Intel Xeon).", "r²SCAN+rVV10 single point of a slab in our DFT code, 2 runs (146 atoms): 345 to 476 s each on 60 vCPUs (AMD EPYC).", "r²SCAN+rVV10 single point of a slab in our DFT code (66 atoms): 1,265 s on 16 vCPUs (AMD EPYC).", "r²SCAN+rVV10 single point of a slab in our DFT code, 2 runs (66 to 80 atoms): 95 to 309 s each on 16 vCPUs (AMD EPYC)."]}